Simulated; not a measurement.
{"formula": "HfTa5C5", "space_group": "C2/m", "property": "optical response and colour of a metal", "method": {"name": "r²SCAN", "program": "dft", "known_error": "In our tests on 21 metals, its reflectance near 633 nm missed the measured one by 4 percentage points in the median, but by 19 to 28 in copper, TiN and AuAl₂, and in an earlier test by 38 in VN."}, "notes": ["The spectrum is that of independent particles, without local fields or spin–orbit coupling. The free electrons' damping isn't calculated, but taken as 0.1 eV. The transitions between bands are smeared by 0.1 eV, and their lifetimes, which would smooth peaks and dips, are left out.", "A reflectance is a flat surface's at normal incidence, and the colour is that of its mirror reflection in daylight. They and ε are means over polarisations. The film is free-standing and has that mean ε, and the sunlight is AM1.5G. The sphere is far smaller than the wavelength, and a value for a range is a mean over photon energy.", "The lowest plasmon is taken as the first energy at which ε₁ rises through zero with an ε₂ under 2, or under 5 if that zero is sharp. The strongest peak of energy loss can lie far higher. Over 8 eV ε₁ often grazes zero, so the plasmon can be many eV wide, and another zero could have counted. Its energy hasn't been tested against measurement."], "values": {"unscreened_plasma_energy_of_free_electrons_eV": 3.93, "least_unscreened_plasma_energy_over_polarisations_eV": 3.48, "polarisation_of_plasmon_and_onset": "in the direction in which the crystal conducts best", "lowest_plasmon_eV": 23.43, "interband_onset_eV": null, "reflectance_percent": {"450 nm": 47, "550 nm": 50, "633 nm": 49, "650 nm": 49}, "permittivity_at_633_nm": {"ε1": 5.5, "ε2": 18}, "interband_ε2": {"0.5 eV": 55, "0.75 eV": 38, "1 eV": 30, "1.25 eV": 24, "1.5 eV": 22, "2 eV": 18, "3 eV": 13, "5 eV": 11}, "colour_CIELAB": {"L*": 76, "a*": -2, "b*": 2, "C*": 3}, "sunlight_absorbed_by_an_opaque_piece_percent": 46, "daylight_through_a_10_nm_film_percent": 24, "width_of_hyperbolic_range_eV": 0.0, "absorption_of_a_small_sphere_in_water_um2_per_um3": {"400 to 700 nm": 14, "700 to 1350 nm": 5.9}, "mean_interband_ε2_from_800_to_2500_nm": 32}, "structure": {"cell": {"a": 9.957, "b": 4.504, "c": 6.282, "beta": 108.58}, "sites": [["Hf", "2a", 0, 0, 0], ["Ta", "2c", 0, 0, 0.5], ["Ta", "4i", 0.3286, 0, 0.6682], ["Ta", "4i", 0.3301, 0, 0.1634], ["C", "2b", 0, 0.5, 0], ["C", "4i", 0.1679, 0, 0.3379], ["C", "4i", 0.1707, 0, 0.8327]], "relaxed_in": "r²SCAN", "starting_structure": "a calculated one from the Alexandria database"}, "ground_state": {"method": "r²SCAN", "program": "dft", "energy_above_hull_meV_per_atom": 32, "magnetic_order": "none"}, "notes_on_the_results": {"notes": ["The free electrons' plasma energy is 3.93 eV (4.2 nearly perpendicular to the ab plane, 4.0 along b and 3.5 at 7° from a). The plasmon is given for light polarised in the direction in which the crystal conducts best. That polarisation's ε₁ first rises through zero at 1.71 eV, but with an ε₂ of 18 that is too damped to count as a plasmon. The lowest zero that is sharp, or has little loss, is the plasmon at 23.43 eV.", "For light polarised in the direction in which the crystal conducts best, the ε₂ of the transitions between bands is already over 1 at 0.3 eV, the lowest energy that is looked at, so no onset is given. A clear window, in which it stays under 1 just above the plasmon, is looked for only where the plasmon lies under 5 eV.", "At 633 nm, depending on the polarisation, the reflectance runs from 47 to 53%, a contrast of 6 points.", "The absorption of a small sphere of it in water has no strong, clear peak between 0.5 and 5 eV, but rises to 42 μm² per μm³ by 5 eV. The sphere's plasmon needs ε₁ near −3.5 and a small ε₂.", "From 1.06 eV to 1.97 eV, ε₁ is negative for one polarisation and positive for another, and that is the widest of several such stretches. But to count as hyperbolic it has to be larger in size than ε₂ in both, and no such range is 0.05 eV wide. Within that stretch it comes nearest at 1.64 eV, where ε is −6.7 + 22i at 50° from a and 7.6 + 16i along b."]}, "run_times": {"this_property": ["r²SCAN single point with independent-particle optics (11 atoms, 480 k-points, 74 empty bands): 15 min on 16 vCPUs (AMD EPYC)."]}}